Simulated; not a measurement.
{"formula": "Au3Sb2Te2", "space_group": "P-1", "property": "Mössbauer parameters", "of": {"nucleus": "197Au"}, "method": {"name": "r²SCAN+rVV10", "program": "dft", "known_error": "Those of linear gold(I) were 11 to 38% too small, and those of square-planar gold(III) up to 1.9 mm/s off, most of all where the measured one is near zero."}, "notes": ["Spin–orbit coupling is left out, which can move the gradients at and beside Au, Sb and Te. In our tests it moved some heavy elements' by next to nothing, and Bi's in Bi₂Se₃ by over half.", "The line was fitted to shifts from −1.47 to +2.45 mm/s, so one outside that range may be further off."], "values": {"sites": {"Au1": {"isomer_shift_mm_per_s": null, "quadrupole_splitting_mm_per_s": 2.98, "Vzz_1e21_V_per_m2": 26.7, "asymmetry": 0.57, "Vzz_axis": "at 87° to its shortest bond (to Sb)"}, "Au2": {"isomer_shift_mm_per_s": null, "quadrupole_splitting_mm_per_s": 3.2, "Vzz_1e21_V_per_m2": 27.3, "asymmetry": 0.8, "Vzz_axis": "at 88° to its shortest bond (to Sb)"}}}, "structure": {"cell": {"a": 4.729, "b": 6.024, "c": 7.025, "alpha": 79.54, "beta": 73.45, "gamma": 79.79}, "sites": [["Au", "1a", 0, 0, 0], ["Au", "2i", 0.2769, 0.7213, 0.4969], ["Sb", "2i", 0.5167, 0.8977, 0.7283], ["Te", "2i", 0.0752, 0.5776, 0.2188]], "relaxed_in": "r²SCAN+rVV10", "starting_structure": "a calculated one from the Alexandria database"}, "ground_state": {"method": "r²SCAN+rVV10", "program": "dft", "energy_above_hull_meV_per_atom": 102, "magnetic_order": "none"}, "notes_on_the_results": {"notes": ["The parameters are for atoms at rest. Velocities are for the γ ray of 77.3 keV. The splitting has the sign of eQVzz, for the ground level's tabulated quadrupole moment Q of +547 mb (Stone, IAEA, INDC(NDS)-0833, 2021). A site's number counts its element's sites in the structure's order.", "At Au1 the isomer shift comes out as +3.13 mm/s.", "At Au2 the isomer shift comes out as +2.45 mm/s.", "By Löwdin's projections in the DFT code, Au1's d orbitals hold 9.64 electrons, and dxy + dx²−y² − (dxz + dyz)/2 − dz² is −0.19, with z along the axis of Vzz; Au2's d orbitals hold 9.64 electrons, and dxy + dx²−y² − (dxz + dyz)/2 − dz² is −0.19, with z along the axis of Vzz. These counts move charge from anions to cations, so they compare only between sites with like neighbours, and to about 0.03 electron. A positive imbalance makes Vzz more positive, but uneven p orbitals, which aren't counted, often outweigh it.", "The isomer shift is against a source in Pt, from the density at the nucleus by a straight line that is fitted to the measured shifts of 12 sites. It misses those by nearly a fifth of their range, so the shift isn't given as a value."]}, "run_times": {"this_property": ["r²SCAN+rVV10 single point with electric field gradients (7 atoms, 2,160 k-points): 98 s on 16 vCPUs (Intel Xeon).", "r²SCAN+rVV10 single point with electric field gradients on a coarser k-mesh as a check (7 atoms, 1,120 k-points): 27 s on 16 vCPUs (Intel Xeon).", "r²SCAN+rVV10 single point (7 atoms, 520 k-points): 27 s on 16 vCPUs (AMD EPYC).", "Together these used 41 vCPU-minutes."]}}